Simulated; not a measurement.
{"formula": "Bi3InSn2Se8", "space_group": "C2/m", "property": "point defect", "of": {"defect": "Pm on Sn's site"}, "method": {"name": "r²SCAN+rVV10 supercell at one k-point, searched from several starting structures in PBEsol, corrected for its size, and set against HSE06's band edges, with the 4f electrons of Pm held in the core, as many as Pm³⁺ has", "program": "VASP 6.6.1, with our DFT code for the band edges and the permittivity, and pydefect 0.10.1 for the correction", "known_error": "This sort of defect wasn't checked systematically, but donors' levels deeper than 0.1 eV were 0.4 eV from measured ones on average, and anion vacancies' 0.6 eV; any level at which the 4f shell of Pm gains or loses an electron is missing, and so is any charge that needs one; formation energies were 0.5 eV off for Schottky and Frenkel pairs, nearly all in halides, and a like calculation of neutral oxygen vacancies was 0.8 eV off."}, "notes": ["Charges from +1 to −1 were calculated, in a supercell of 70 atoms whose images lie 12.4 Å apart. There, at one mean-value k-point, away from Γ, VASP relaxed eleven defect structures with PBEsol, and then, with r²SCAN+rVV10, the best at each charge that the defect held. A relaxation stops, often at its first step in the second functional, once it is predicted to gain under 4 meV more in the first or 8 meV in the second, and that gain is counted. One that runs out of steps may have up to 50 meV left. The size correction (after Kumagai and Oba) uses a static permittivity of 26 to 69 by axis.", "Only the nearest neighbours are listed, so longer bonds may be left out.", "The remaining notes are on the crystal's structure and ground state.", "Without spin–orbit coupling, the gap in r²SCAN+rVV10 of a compound of Pb, Bi or Po can be far wider than the real one, as it is in PbTe and Bi₂Te₃.", "With spin–orbit coupling a gap in r²SCAN+rVV10 is usually too narrow, so it needn't be nearer the real one than the gap without."], "structure": {"cell": {"a": 13.636, "b": 4.123, "c": 15.429, "beta": 114.09}, "sites": [["Bi", "2a", 0, 0, 0], ["Bi", "4i", 0.3495, 0, 0.1396], ["In", "2d", 0, 0.5, 0.5], ["Sn", "4i", 0.2819, 0, 0.6428], ["Se", "4i", 0.0028, 0, 0.1918], ["Se", "4i", 0.1184, 0, 0.4648], ["Se", "4i", 0.3354, 0, 0.9365], ["Se", "4i", 0.3397, 0, 0.3209]], "relaxed_in": "r²SCAN+rVV10", "starting_structure": "a calculated one from the Open Quantum Materials Database"}, "values": {"host_band_gap_eV": 0.65, "stable_charges": [1, 0], "transition_levels": [{"charges": "+1/0", "above_valence_band_eV": 0.65, "below_conduction_band_eV": 0.0, "kind": "shallow donor"}], "formation_energy_with_fermi_level_at_valence_band_top_eV": {"+1": -0.08, "0": 0.57, "-1": 1.94}, "formation_energy_with_fermi_level_in_mid_gap_eV": 0.25, "growth_for_these_energies": {"favours_the_defect": "most", "chemical_potentials_from_elements_at_0_K_eV": {"Pm": -4.69, "Sn": -0.34}, "in_equilibrium_with": ["the phases into which the crystal would decompose, in its place", "solid Bi₂Se₃ from the Materials Project", "solid SnSe from the Materials Project", "solid In₂Se₃ (structure by analogy)", "solid BiIn₂Se₄ (structure by analogy)", "solid Pm₃InSe₆ (structure by analogy)"]}}, "ground_state": {"method": "r²SCAN+rVV10", "program": "our DFT code", "energy_above_hull_meV_per_atom": 8, "magnetic_order": "none"}, "notes_on_the_results": {"notes": ["Aligned by the mean electrostatic potential, HSE06's valence-band top lies 0.14 eV below r²SCAN+rVV10's, and its conduction-band bottom 0.05 eV above r²SCAN+rVV10's, whose gap is 0.46 eV with the supercell's settings. Spin–orbit coupling is left out, and may narrow that gap by up to about 1 eV. Unless it is said below, a deep level stays put while those edges move, so its depth changes by that edge's shift.", "The level (+1/0) is shallow: no deeper state of its electron was found by a search that began in PBEsol, and a hydrogen-like model with a calculated band mass of 0.18 free-electron masses binds it by under 0.01 eV. No negative state was found to be stable in the gap (though the crossing (+1/−1) lies only 0.36 eV inside the conduction band).", "At a charge of +1, it has 7 Se at 2.99 to 3.19 Å, where Sn had 5 Se at 2.74 to 3.27 Å, and lies 0.5 Å off the site.", "At a charge of −1 it or the atoms near it can rearrange, but the best such structure that was found misses being stable by 0.71 eV where it comes nearest: it has 7 Se at 2.93 to 3.25 Å, where Sn had 5 Se at 2.74 to 3.27 Å, and lies 0.4 Å off the site.", "These energies put the crystal 8 meV per atom above its competing phases of other formulas, which is within the functional's error, so it is taken as level with them, which narrows the chemical potentials' range or fixes them.", "The 4f electrons of Pm are held in the core, so any band edge, level or trapping that they would bring is left out. At a charge of −1 the extra electrons spread widely from each of the search's usual starting structures that settled in PBEsol, whose conduction band lies too low. So four distorted starting structures were relaxed again at a k-point where that band lies 0.22 eV higher. The lowest structure that kept those electrons localised was relaxed in r²SCAN+rVV10 at the usual k-point, and kept them there too.", "With the Fermi level less than 0.08 eV above the valence-band top its energy is below zero, so it would form until it had pushed the Fermi level back.", "The remaining notes are on the crystal's structure and ground state.", "Spin–orbit coupling takes the ground state's density of states at the Fermi level from 0.00 to 0.03 per eV per atom."]}, "run_times": {"this_property": ["Our DFT code, r²SCAN single point (14 atoms, 36 k-points): 12 s on 4 vCPUs (AMD EPYC).", "Our DFT code, r²SCAN single point (14 atoms, 135 k-points): 10 s on 16 vCPUs (Intel Xeon).", "Our DFT code, r²SCAN single point with band energies, 3 runs (14 atoms, 80 k-points): from 26 s (bands at 10 k-points) to 75 s (bands at 98 k-points) on 4 vCPUs (Intel Xeon), summing to 2.2 min.", "Our DFT code, r²SCAN single point with band energies, 3 runs (14 atoms): from 7 s (64 k-points, bands at 4 k-points) to 15 s (80 k-points, bands at 10 k-points) on 16 vCPUs, summing to 32 s.", "Our DFT code, HSE06 single point with band energies (14 atoms, 40 k-points, bands at 4 k-points): 3.2 min on 32 vCPUs (AMD EPYC).", "Our DFT code, r²SCAN DFPT Γ-point phonons, permittivity and Born charges with their ground state (14 atoms, 135 k-points, 270-point k-mesh for the density and further k-points of its own for the field's response): 5.9 min on 16 vCPUs (AMD EPYC).", "pydefect, finite-size charge corrections, 11 runs: 2 to 3 s each on 4 vCPUs (AMD EPYC), summing to 25 s.", "Its runs, timed or not, include those on the perfect crystal, and any on an element, but not those behind its hull of competing phases."]}}